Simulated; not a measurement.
{"formula": "Li2In2GeSe6", "space_group": "Cc", "property": "relaxed structure and ground state", "method": {"name": "PBE", "program": "dft", "in_general": "The crystal is relaxed with density functional theory in a plane-wave PAW code, using PBE, a GGA functional, with spin. DFT starts from a learned potential's guess (PET-MAD or PET-OMat) where that lies near the starting structure, and from the starting structure too where the guess goes far. A few collinear magnetic orders are tried wherever a moment survives, and the relaxation keeps the starting symmetry unless such an order lowers it. All this is at 0 K, for perfectly ordered crystals, without zero-point energy, spin–orbit coupling, a Hubbard U or long-range dispersion forces."}, "structure": {"cell": {"a": 12.982, "b": 7.619, "c": 12.896, "beta": 109.89}, "sites": [["Li", "4a", 0, 0.1037, 0], ["Li", "4a", 0.2085, 0.2919, 0.6654], ["In", "4a", 0.0192, 0.4086, 0.3114], ["In", "4a", 0.345, 0.0701, 0.0071], ["Ge", "4a", 0.2724, 0.231, 0.2497], ["Se", "4a", 0.0154, 0.254, 0.4933], ["Se", "4a", 0.1966, 0.2581, 0.056], ["Se", "4a", 0.2022, 0.9755, 0.3045], ["Se", "4a", 0.2242, 0.4841, 0.3307], ["Se", "4a", 0.3945, 0.2258, 0.6208], ["Se", "4a", 0.4656, 0.2472, 0.3054]], "relaxed_in": "PBE", "starting_structure": "a measured one from the Crystallography Open Database", "before_relaxation": {"space_group": "Cc", "cell": {"a": 12.723, "b": 7.453, "c": 12.67, "beta": 109.83}, "sites": [["Li", "4a", 0, 0.099, 0], ["Li", "4a", 0.2073, 0.306, 0.6514], ["In", "4a", 0.0189, 0.4084, 0.3067], ["In", "4a", 0.3421, 0.0711, 0.0029], ["Ge", "4a", 0.2721, 0.2323, 0.2472], ["Se", "4a", 0.0131, 0.2558, 0.4877], ["Se", "4a", 0.1963, 0.264, 0.0536], ["Se", "4a", 0.1995, 0.9772, 0.3009], ["Se", "4a", 0.2247, 0.4853, 0.3295], ["Se", "4a", 0.3947, 0.2253, 0.6164], ["Se", "4a", 0.4654, 0.248, 0.299]]}}, "values": {"volume_Å3_per_atom": 27.26, "density_g_per_cm3": 4.37, "formation_energy_eV_per_atom": -0.697, "band_gap_eV": 1.19, "least_direct_gap_eV": 1.19, "magnetic_order": "none"}, "measured": ["Measured at an unlisted temperature: a = 12.723 Å, b = 7.453 Å, c = 12.670 Å and β = 109.83° (Yin et al., Inorganic Chemistry, 2012; COD 4329226). The relaxed volume is 6.1% larger. In the measured cell, the relaxed fractional coordinates put every atom within 0.16 Å of its measured place."], "notes_on_the_results": {"notes": ["Relaxed Li₂In₂GeSe₆: space group Cc, 22 atoms in the primitive cell, 27.26 Å³ per atom, 4.37 g/cm³", "Neighbours: Li1 and Li2 have 4 Se at 2.65 to 2.74 Å [LiSe₄, with angles of 85 to 123°]. In1 and In2 have 4 Se at 2.64 to 2.67 Å [InSe₄, with angles of 89 to 118°]. Ge has 4 Se (2 at 2.36, 1 at 2.37 and 1 at 2.38 Å) [GeSe₄ tetrahedron, angles 104 to 115°]. Se1 and Se5 have 2 In at 2.64 to 2.65 Å and 2 Li at 2.71 to 2.74 Å. Se2, Se3, Se4 and Se6 have 1 Ge at 2.36 to 2.38 Å, 1 In at 2.64 to 2.67 Å and 1 Li at 2.65 to 2.73 Å. The shortest In–Ge distance is 3.77 Å, Li–Ge 3.77 Å and In–In 3.92 Å.", "DFT ends in this structure both from the starting structure and from a learned potential's guess.", "Formation energy: −0.697 eV per atom, from bcc Li (space group Im-3m), tetragonal In (space group I4/mmm), Ge (space group Fd-3m) and trigonal Se (space group P3_121).", "Magnetism: no moments survive from a start with parallel spins.", "Band gap (PBE): 1.19 eV, direct, at Γ."]}, "run_times": {"this_calculation": ["The learned potential PET-MAD, first guess at the structure, which DFT may not use (22 atoms): 12 s on 4 vCPUs (AMD EPYC).", "PBE single point, 3 runs (22 atoms): from 32 s (18 k-points, spin-polarised) to 45 s (64 k-points) on 4 vCPUs (AMD EPYC), summing to 1.9 min.", "PBE relaxation (22 atoms, 18 k-points, 6 steps): 13 s on 16 vCPUs (AMD EPYC).", "PBE relaxation (22 atoms, 15 k-points, 6 steps): 28 s on 4 vCPUs (AMD EPYC).", "PBE single point with band energies (22 atoms, 18 k-points, bands at 50 k-points): 31 s on 16 vCPUs (AMD EPYC).", "PBE single point with band energies (22 atoms, 18 k-points, bands at 5 k-points): 24 s on 4 vCPUs (AMD EPYC).", "Together these used 23 vCPU-minutes."]}}